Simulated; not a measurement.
{"formula": "MnCoPt6", "space_group": "C2/m", "property": "magnetic ground state among collinear orders", "method": {"name": "r²SCAN", "program": "dft", "known_error": "On metals of V to Ni other than oxides and halides in our tests, it told rightly whether a magnet has a net moment or is an antiferromagnet in 82 of 96, made strong magnets' net moments 14% too large on average, and gave moments to 13 of 22 that have no magnetic order. Its competing phases and elements may have used any of our builds. Put on one zero, their energies agreed within 0.13 meV per atom in nine of ten, but about one magnetic run in fifty ended in another state."}, "notes": ["The moments are spins alone, and a site's is that within a sphere whose radius is about 0.4 of its atom's shortest bond.", "A label such as Pt1 counts that element's sites, in the structure's order.", "The values with spin–orbit coupling rest on a further run, with no atom moved and the spins started along c. All the others leave it out.", "Moments that are too large can reverse the polarisation's sign, as they do in iron.", "r²SCAN puts the magnetic metals Cr, Fe and Co too low in energy beside many of their compounds, so one that has been made can seem unstable, most of all where that element is among its competing phases.", "In our tests r²SCAN made most magnetic metals' net moments too large, a few by over half. A weak moment can be several times too large, and even a large one may not be real."], "caution": "Some of these results are doubtful; see the notes after them.", "values": {"magnetic_order": "ferromagnetic", "kind_of_order_is_decided_in_this_method": true, "net_moment_μB_per_formula_unit": 8.18, "magnetisation_T": 0.81, "site_moments_μB": {"Mn": 4.04, "Co": 2.31, "Pt1": 0.37, "Pt2": 0.29, "Pt3": 0.32}, "spin_polarisation_at_fermi_level_percent": -22, "with_spin_orbit": {"sizes_of_spin_moments_μB": {"Mn": 4.03, "Co": 2.29, "Pt": 0.26}, "net_spin_moment_μB_per_formula_unit": 7.72}, "without_it_on_the_same_k_points": {"sizes_of_spin_moments_μB": {"Mn": 4.04, "Co": 2.31, "Pt": 0.33}, "net_spin_moment_μB_per_formula_unit": 8.21}, "list_of_orders": [{"order": "parallel spins", "energy_meV_per_magnetic_atom": 0}, {"order": "spins opposed in none of the Co–Mn pairs at 3.90 Å, all of the Mn–Mn pairs at 3.91 Å and all of the Co–Co pairs at 3.91 Å", "energy_meV_per_magnetic_atom": 32}, {"order": "spins opposed in none of the Co–Mn pairs at 3.90 Å, half of the Mn–Mn pairs at 3.91 Å and half of the Co–Co pairs at 3.91 Å", "energy_meV_per_magnetic_atom": 39}, {"order": "spins opposed in all of the Co–Mn pairs at 3.90 Å, none of the Mn–Mn pairs at 3.91 Å and none of the Co–Co pairs at 3.91 Å", "energy_meV_per_magnetic_atom": 47}, {"order": "Co opposed to Mn (spins opposed in all of the Co–Mn pairs at 3.90 Å, none of the Mn–Mn pairs at 3.91 Å and none of the Co–Co pairs at 3.91 Å)", "energy_meV_per_magnetic_atom": 62}]}, "structure": {"cell": {"a": 8.693, "b": 3.906, "c": 7.801, "beta": 116.69}, "sites": [["Mn", "2a", 0, 0, 0], ["Co", "2c", 0, 0, 0.5], ["Pt", "4i", 0.251, 0, 0.3765], ["Pt", "4i", 0.2476, 0, 0.8723], ["Pt", "4i", 0.5002, 0, 0.2504]], "relaxed_in": "r²SCAN", "starting_structure": "a calculated one from the Alexandria database"}, "ground_state": {"method": "r²SCAN", "program": "dft", "energy_above_hull_meV_per_atom": 60}, "notes_on_the_results": {"notes": ["By their coarse meshes of k-points, the list's energies can be several meV off.", "The polarisation is averaged over about 0.1 eV, and is negative since it favours the minority spin.", "This is the lowest state found from 12 collinear starts. The list's distances and energies, per Mn or Co atom, are from rougher runs with fewer k-points, on the structure relaxed from parallel spins. With the two compared states relaxed and with the full k-points, the best other state lies 30 meV per Mn or Co atom higher. The list leaves out further states, from +44 up."]}}